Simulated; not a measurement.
{"formula": "HfPt", "space_group": "Cmcm", "property": "relaxed structure and ground state", "method": {"name": "SCAN", "program": "VASP 6.6.1", "in_general": "The crystal is relaxed with density functional theory in VASP, a plane-wave PAW code, using SCAN, a meta-GGA functional, with spin. DFT starts from a learned potential's guess (PET-MAD or PET-OMat) where that lies near the starting structure, and from the starting structure too where the guess goes far. A few collinear magnetic orders are tried wherever a moment survives, and the relaxation keeps the starting symmetry unless such an order lowers it. All this is at 0 K, for perfectly ordered crystals, without zero-point energy, spin–orbit coupling, a Hubbard U or long-range dispersion forces. VASP gives the energies, forces and stresses, and our own optimiser moves the atoms and the cell, with the stress corrected for the finite cutoff."}, "structure": {"cell": {"a": 3.38, "b": 10.201, "c": 4.216}, "sites": [["Hf", "4c", 0, 0.1416, 0.25], ["Pt", "4c", 0, 0.4069, 0.25]], "relaxed_in": "SCAN", "starting_structure": "a calculated one from the Materials Project", "before_relaxation": {"space_group": "Cmcm", "cell": {"a": 3.37, "b": 10.32, "c": 4.263}, "sites": [["Hf", "4c", 0, 0.1423, 0.25], ["Pt", "4c", 0, 0.4069, 0.25]]}}, "values": {"volume_Å3_per_atom": 18.17, "density_g_per_cm3": 17.07, "formation_energy_eV_per_atom": -1.381, "band_gap_eV": 0.0, "magnetic_order": "none"}, "notes_on_the_results": {"notes": ["Relaxed HfPt: space group Cmcm, 4 atoms in the primitive cell, 18.17 Å³ per atom, 17.07 g/cm³", "Neighbours: Hf has 7 Pt (1 at 2.71, 4 at 2.75 and 2 at 2.93 Å) and 8 Hf (2 at 3.38, 4 at 3.49 and 2 at 3.58 Å). Pt has 7 Hf (1 at 2.71, 4 at 2.75 and 2 at 2.93 Å) and 2 Pt at 2.84 Å.", "Formation energy: −1.381 eV per atom, from hcp Hf (space group P6_3/mmc) and fcc Pt (space group Fm-3m, ferromagnetic in SCAN, unlike the real metal).", "Magnetism: no moments. No lower state came from starting with parallel spins.", "Band gap (SCAN): none, so it is a metal. The density of states at the Fermi level, averaged over about 0.1 eV, is 0.38 per eV per atom."]}, "run_times": {"this_calculation": ["VASP, SCAN single point, 3 runs (4 atoms, light settings): from 61 s (320 k-points) to 3.5 min (320 k-points, spin-polarised) on 4 vCPUs (AMD EPYC), summing to 6.2 min.", "The learned potential PET-OMat, finite-difference Hessian to precondition DFT's relaxation, 2 runs (4 atoms): 8 to 13 s each on 4 vCPUs (AMD EPYC).", "VASP, SCAN relaxation (4 atoms, 240 k-points, 4 steps): 3.6 min on 4 vCPUs (AMD EPYC).", "VASP, SCAN relaxation (4 atoms, 1,536 k-points, 3 steps): 6.1 min on 16 vCPUs (AMD EPYC).", "VASP, SCAN single point with band energies (4 atoms, 576 k-points, bands at 261 k-points): 99 s on 16 vCPUs (Intel Xeon).", "Together these used 2.8 vCPU-hours."]}}